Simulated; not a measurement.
{"formula": "RbSb", "space_group": "P2_12_12_1", "property": "relaxed structure and ground state", "method": {"name": "RPBE", "program": "dft", "in_general": "The crystal is relaxed with density functional theory in a plane-wave PAW code, using RPBE, a GGA functional, with spin. DFT starts from a learned potential's guess (PET-MAD or PET-OMat) where that lies near the starting structure, and from the starting structure too where the guess goes far. A few collinear magnetic orders are tried wherever a moment survives, and the relaxation keeps the starting symmetry unless such an order lowers it. All this is at 0 K, for perfectly ordered crystals, without zero-point energy, spin–orbit coupling, a Hubbard U or long-range dispersion forces."}, "values": {"volume_Å3_per_atom": 48.53, "density_g_per_cm3": 3.55, "formation_energy_eV_per_atom": -0.437, "band_gap_eV": 0.58, "least_direct_gap_eV": 0.58, "magnetic_order": "none"}, "structure": {"cell": {"a": 7.522, "b": 7.724, "c": 13.362}, "sites": [["Rb", "4a", 0.0981, 0.0995, 0.4198], ["Rb", "4a", 0.1648, 0.3602, 0.7954], ["Sb", "4a", 0.0912, 0.5591, 0.5358], ["Sb", "4a", 0.1673, 0.1775, 0.114]], "relaxed_in": "RPBE", "starting_structure": "a measured one from the Crystallography Open Database", "before_relaxation": {"space_group": "P2_12_12_1", "cell": {"a": 7.197, "b": 7.315, "c": 12.815}, "sites": [["Rb", "4a", 0.0926, 0.1028, 0.4169], ["Rb", "4a", 0.1744, 0.3443, 0.7866], ["Sb", "4a", 0.0897, 0.5551, 0.5341], ["Sb", "4a", 0.174, 0.1701, 0.1194]]}}, "measured": ["Measured at an unlisted temperature: a = 7.197 Å, b = 7.315 Å and c = 12.815 Å (Zeitschrift für Naturforschung B 34, 1678, 1979; COD 7221396). The relaxed volume is 15.1% larger. In the measured cell, the relaxed fractional coordinates put every atom within 0.18 Å of its measured place. One Rb atom's 2 nearest Rb in the measured crystal lie at a mean of 4.02 Å, and in the relaxed one the same atoms lie at a mean of 4.33 Å. Either the calculation or the measurement may be at fault, since published coordinates are often much less sure than the cell."], "notes_on_the_results": {"notes": ["Relaxed RbSb: space group P2_12_12_1, 16 atoms in the primitive cell, 48.53 Å³ per atom, 3.55 g/cm³", "Neighbours: Rb1 has 7 Sb at 3.80 to 4.45 Å and 6 Rb at 4.31 to 4.91 Å [1 more Sb at 4.91 Å]. Rb2 has 5 Sb at 3.75 to 3.98 Å and 6 Rb at 4.31 to 4.83 Å [2 more Sb at 4.48 to 4.50 Å]. Sb1 has 2 Sb at 2.92 and 2.94 Å (116° apart) and 6 Rb at 3.75 to 4.05 Å [1 more Rb at 4.45 Å]. Sb2 has 2 Sb at 2.92 and 2.94 Å (113° apart) and 5 Rb at 3.80 to 4.16 Å [2 more Rb at 4.48 to 4.50 Å].", "Formation energy: −0.437 eV per atom, from bcc Rb (space group Im-3m) and rhombohedral Sb (space group R-3m).", "Magnetism: no moments survive from a start with parallel spins.", "Band gap (RPBE): 0.58 eV, direct, at Γ."]}, "run_times": {"this_calculation": ["RPBE single point (16 atoms, 18 k-points, spin-polarised): 73 s on 4 vCPUs (Intel Xeon).", "RPBE relaxation, 2 runs (16 atoms): 8 s (75 k-points, 2 steps) and 35 s (36 k-points, 7 steps) on 16 vCPUs (AMD EPYC).", "RPBE single point with band energies (16 atoms, 36 k-points, bands at 66 k-points): 20 s on 16 vCPUs (AMD EPYC).", "RPBE single point with band energies (16 atoms, 36 k-points, bands at 4 k-points): 38 s on 4 vCPUs (Intel Xeon).", "Together these used 24 vCPU-minutes."]}}